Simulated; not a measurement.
{"formula": "C9H14O5", "space_group": "P2_1", "property": "orbital make-up of the electronic states", "method": {"name": "r²SCAN+rVV10, with Löwdin's projections of the states", "program": "our DFT code", "known_error": "In our tests on 61 crystals, our DFT code and VASP agreed within 0.05 eV on a centre and 1 point on a share nine times in ten, but another choice of orbitals often changes a share by 10 to 60% of itself, and typically moves a centre by 0.1 eV, or by 0.3 for an early metal's d and 0.7 for a metal's p."}, "notes": ["Our DFT code projects the states on free atoms' orbitals, made orthogonal by Löwdin's method, and our own script averages over energy, so counts and shares are approximate.", "A shell's centre is the mean energy of the middle 80% of its filled states, over all its element's atoms, and its marks are the means around their 10% and 90% points. Its count includes its share of the bonds, so a formally empty shell has one too.", "Energies are from the valence-band top, and states are counted down to −12 eV. A shell may have gaps between its marks, so its centre is a mean and needn't be a level. Weight in a distant band can pull a mark far out, and the centre too.", "The shares of the highest filled and the lowest empty state are means over any states that are degenerate with them. Those within 0.3 eV can differ, since a flatter band nearby can outweigh that state.", "The rest of the states lies in shells that aren't named, such as most elements' outer s, or in no orbital, as between the atoms.", "The remaining notes are on the crystal's structure and ground state.", "In a crystal of molecules, the gap in r²SCAN+rVV10 was typically 35 to 45% narrower than by G₀W₀ in our tests."], "caution": "Some of these results are doubtful; see the notes after them.", "structure": {"cell": {"a": 8.191, "b": 5.864, "c": 10.33, "beta": 110.66}, "sites": [["C", "2a", -0.0002, 0, 0.2575], ["C", "2a", 0.0989, 0.4897, 0.6442], ["C", "2a", 0.1527, 0.0904, 0.9022], ["C", "2a", 0.2372, 0.3252, 0.9179], ["C", "2a", 0.2548, 0.3274, 0.6906], ["C", "2a", 0.3327, 0.6851, 0.6251], ["C", "2a", 0.3568, 0.3704, 0.0644], ["C", "2a", 0.3732, 0.4302, 0.6204], ["C", "2a", 0.4349, 0.8791, 0.3151], ["H", "2a", 0.0108, 0.4497, 0.5397], ["H", "2a", 0.079, 0.1544, 0.2759], ["H", "2a", 0.0878, 0.8526, 0.2787], ["H", "2a", 0.072, 0.0797, 0.9665], ["H", "2a", 0.0712, 0.0506, 0.7958], ["H", "2a", 0.2202, 0.1514, 0.6576], ["H", "2a", 0.254, 0.9599, 0.9354], ["H", "2a", 0.2841, 0.3574, 0.1345], ["H", "2a", 0.3653, 0.9778, 0.3686], ["H", "2a", 0.3982, 0.3592, 0.4429], ["H", "2a", 0.413, 0.5406, 0.0725], ["H", "2a", 0.3855, 0.9242, 0.2059], ["H", "2a", 0.4122, 0.6981, 0.3254], ["H", "2a", 0.4617, 0.2447, 0.094], ["O", "2a", 0.1124, 0.5047, 0.8828], ["O", "2a", 0.1772, 0.7129, 0.638], ["O", "2a", 0.3016, 0.37, 0.4775], ["O", "2a", 0.3449, 0.346, 0.8352], ["O", "2a", 0.418, 0.8469, 0.6127]], "relaxed_in": "r²SCAN+rVV10", "starting_structure": "a measured one from the Crystallography Open Database"}, "values": {"filled_shells": {"C 2p": {"electrons_per_atom": 2.6, "centre_eV": -4.64, "lower_mark_eV": -8.5, "upper_mark_eV": -1.8}, "H 1s": {"electrons_per_atom": 0.7, "centre_eV": -4.7, "lower_mark_eV": -10.0, "upper_mark_eV": -2.1}, "O 2p": {"electrons_per_atom": 4.5, "centre_eV": -3.53, "lower_mark_eV": -8.2, "upper_mark_eV": -0.3}}, "shares_within_0.3_eV_of_the_valence_band_top_percent": {"O 2p": 74, "C 2p": 19, "H 1s": 4, "the rest": 3}, "shares_within_0.3_eV_of_the_conduction_band_bottom_percent": {"C 2p": 53, "O 2p": 37, "H 1s": 3, "the rest": 7}, "shares_of_the_highest_filled_state_percent": {"O 2p": 75, "C 2p": 19, "H 1s": 3, "the rest": 3}, "shares_of_the_lowest_empty_state_percent": {"C 2p": 53, "O 2p": 36, "H 1s": 4, "the rest": 8}}, "ground_state": {"method": "r²SCAN+rVV10", "program": "our DFT code", "energy_above_hull_meV_per_atom": 190, "magnetic_order": "none"}, "notes_on_the_results": {"notes": ["What a shell has below the lowest energy that is counted, as in the 2s bands of N, O and F, is left out, so its count can be short. That limit may run through a band here, so the marks and centres of H 1s may depend on it.", "The remaining notes are on the crystal's structure and ground state.", "Its volume ends 6% smaller than in the measured structure from which it began. The calculation leaves out thermal and zero-point expansion."]}, "run_times": {"this_property": ["Our DFT code, r²SCAN+rVV10 single point with density of states (56 atoms, 60 k-points, 480-point k-mesh for the density of states): 2.2 min on 16 vCPUs (AMD EPYC)."]}}